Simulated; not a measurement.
{"formula": "Na3NiIn2O6", "space_group": "C2/m", "property": "electric field gradients and quadrupole couplings", "method": {"name": "r²SCAN+U (U = 2.4 eV on Ni)", "program": "our DFT code", "known_error": "In our tests on 74 crystals, none a known magnet or with a U, 83 quadrupole couplings lay typically 10% from the measured ones, but small ones can be far off, and in four salts with nearly degenerate d orbitals Fe's Mössbauer splittings were mostly 1.6 to 3 times too large."}, "notes": ["The gradients are for atoms at rest. Vzz is the tensor's principal value of largest size. A coupling is the size of eQVzz/h, for the isotope's tabulated quadrupole moment Q (Stone, IAEA, INDC(NDS)-0833, 2021). A site's number counts its element's sites in the structure's order.", "Spin–orbit coupling is left out, which can move the gradients at and beside In. In our tests it moved some heavy elements' by next to nothing, and Bi's in Bi₂Se₃ by over half.", "The gradient at Ni is less sure than the known error says. In our repeats of gradients over 0.3 × 10²¹ V/m² that passed our other checks, our DFT code's and VASP's sizes differed by over a quarter at 17 of 48 sites of Ni and 12 of 44 of Ir, against 4% of all others.", "The gradients are those of the magnetic state, whose order, uneven filling of the orbitals or slight distortion can give a site a gradient or an asymmetry that the structure's symmetry forbids. Where it makes a site's atoms differ, the largest is given. An NQR line leaves out the hyperfine field of that order, which would split it.", "The remaining notes are on the crystal's structure and ground state.", "In our tests on oxides, the gap in r²SCAN with a U missed measured ones by 0.5 eV on average, and was about as often too wide as too narrow.", "r²SCAN+U can choose the wrong magnetic order, or give one to a crystal that really has none."], "caution": "Some of these results are doubtful; see the notes after them.", "structure": {"cell": {"a": 5.406, "b": 9.53, "c": 5.658, "beta": 108.07}, "sites": [["Na", "2a", 0, 0, 0], ["Na", "4g", 0, 0.337, 0], ["Ni", "2d", 0, 0.5, 0.5], ["In", "4h", 0, 0.1694, 0.5], ["O", "4i", 0.2663, 0, 0.6954], ["O", "8j", 0.2322, 0.341, 0.7146]], "relaxed_in": "r²SCAN+U (U = 2.4 eV on Ni)", "starting_structure": "a calculated one from the Alexandria database"}, "values": {"sites": {"Na1": {"Vzz_1e21_V_per_m2": 1.73, "asymmetry": 0.66, "isotope": "23Na", "quadrupole_coupling_size_MHz": 4.35, "highest_NQR_line_MHz": 2.33}, "Na2": {"Vzz_1e21_V_per_m2": -1.13, "asymmetry": 0.06, "isotope": "23Na", "quadrupole_coupling_size_MHz": 2.84, "highest_NQR_line_MHz": 1.42}, "Ni": {"Vzz_1e21_V_per_m2": 6.39, "asymmetry": 0.12, "isotope": "61Ni", "quadrupole_coupling_size_MHz": 25.0, "highest_NQR_line_MHz": 12.6}, "In": {"Vzz_1e21_V_per_m2": 6.15, "asymmetry": 0.81, "Vzz_axis": "at 72° to its shortest bond (to O)", "isotope": "115In", "quadrupole_coupling_size_MHz": 115, "highest_NQR_line_MHz": 18.1}, "O1": {"Vzz_1e21_V_per_m2": 8.24, "asymmetry": 0.31, "isotope": "17O", "quadrupole_coupling_size_MHz": 5.1, "highest_NQR_line_MHz": 1.5}, "O2": {"Vzz_1e21_V_per_m2": -2.56, "asymmetry": 0.8, "isotope": "17O", "quadrupole_coupling_size_MHz": 1.58, "highest_NQR_line_MHz": 0.432}}}, "ground_state": {"method": "r²SCAN+U", "program": "our DFT code", "energy_above_hull_meV_per_atom": 41, "magnetic_order": "antiferromagnetic", "kind_of_order_is_decided_in_this_method": false}, "notes_on_the_results": {"notes": ["By Löwdin's projections, In's p orbital along the axis of Vzz holds 0.42 electrons, and the two across it 0.42 each on average. These counts move charge from anions to cations, so they compare only between sites with like neighbours, and to about 0.03 electron. In our tests an imbalance of under 0.2 electron followed the gradient poorly.", "Where the asymmetry is near 1, Vzz's sign and axis say little.", "The remaining notes are on the crystal's structure and ground state.", "The magnetic order is undecided, since the lowest states are too close to rank with confidence.", "The gap depends on the order: in r²SCAN+U and on the same k-points, another state, with a net moment of 1.0 μB per formula unit, has a gap that is 0.16 eV narrower.", "The electrons with a U may settle in several states, and this is the lowest that a search found in this cell."]}, "run_times": {"this_property": ["Our DFT code, r²SCAN+U single point with electric field gradients (24 atoms, 144 k-points, spin-polarised): 84 s on 16 vCPUs (Intel Xeon).", "Our DFT code, r²SCAN+U single point (24 atoms, 144 k-points, spin-polarised): 2.4 min on 16 vCPUs (Intel Xeon).", "Together these used 61 vCPU-minutes."]}}